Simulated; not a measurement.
{"formula": "Li3Ta12O31", "space_group": "Pm", "property": "orbital make-up of the electronic states", "method": {"name": "r²SCAN, with Löwdin's projections of the states", "program": "our DFT code", "known_error": "In our tests on 61 crystals, our DFT code and VASP agreed within 0.05 eV on a centre and 1 point on a share nine times in ten, but another choice of orbitals often changes a share by 10 to 60% of itself, and typically moves a centre by 0.1 eV, or by 0.3 for an early metal's d and 0.7 for a metal's p."}, "notes": ["Our DFT code projects the states on free atoms' orbitals, made orthogonal by Löwdin's method, and our own script averages over energy, so counts and shares are approximate.", "A shell's centre is the mean energy of the middle 80% of its filled states, over all its element's atoms, and its marks are the means around their 10% and 90% points. Its count includes its share of the bonds, so a formally empty shell has one too.", "What a shell has below the lowest energy that is counted, as in the 2s bands of N, O and F, is left out, so its count can be short.", "Energies are from the Fermi level, and states are counted down to −12 eV. A shell may have gaps between its marks, so its centre is a mean and needn't be a level. Weight in a distant band can pull a mark far out, and the centre too.", "Densities of states are of both spins, and are converged to about 5%, except beside narrow peaks and in dips. Those at the Fermi level are averaged over about 0.1 eV, so beside a steep edge they take in its tail.", "The rest of the states lies in shells that aren't named, such as most elements' outer s, or in no orbital, as between the atoms. Most metals' empty p shells aren't projected on, so their neighbours' counts and shares take in part of that weight.", "These states are calculated without spin–orbit coupling, which would split Ta 5d."], "structure": {"cell": {"a": 9.002, "b": 3.871, "c": 16.89, "beta": 90.16}, "sites": [["Li", "1a", 0, 0, 0], ["Li", "1a", 0.1848, 0, 0.6062], ["Li", "1a", 0.3103, 0, 0.2753], ["Ta", "1b", 0.2026, 0.5, 0.3894], ["Ta", "1b", 0.3437, 0.5, 0.6963], ["Ta", "1b", 0.3394, 0.5, 0.0792], ["Ta", "1b", 0.4687, 0.5, 0.889], ["Ta", "1b", 0.5459, 0.5, 0.5056], ["Ta", "1b", 0.5528, 0.5, 0.2679], ["Ta", "1b", 0.7561, 0.5, 0.771], ["Ta", "1b", 0.7574, 0.5, 1.0092], ["Ta", "1b", 0.8368, 0.5, 0.3864], ["Ta", "1b", 0.952, 0.5, 0.5753], ["Ta", "1b", 0.9687, 0.5, 0.1982], ["Ta", "1b", 1.1066, 0.5, 0.8857], ["O", "1a", 0.2041, 0, 0.378], ["O", "1a", 0.3183, 0, 0.6964], ["O", "1a", 0.326, 0, 0.0715], ["O", "1a", 0.4711, 0, 0.8835], ["O", "1a", 0.5581, 0, 0.5089], ["O", "1b", 0.8121, 0.5, 0.664], ["O", "1a", 0.7772, 0, 1.001], ["O", "1a", 0.8437, 0, 0.39], ["O", "1a", 0.9791, 0, 0.1988], ["O", "1a", 0.977, 0, 0.5822], ["O", "1a", 1.0989, 0, 0.8937], ["O", "1b", 0.1564, 0.5, 0.1396], ["O", "1b", 0.1609, 0.5, 0.6277], ["O", "1b", 0.2815, 0.5, 0.8127], ["O", "1b", 0.2849, 0.5, 0.9603], ["O", "1b", 0.3417, 0.5, 0.4728], ["O", "1b", 0.3378, 0.5, 0.2998], ["O", "1b", 0.4857, 0.5, 0.616], ["O", "1b", 0.4875, 0.5, 0.1593], ["O", "1b", 0.5391, 0.5, 0.7669], ["O", "1b", 0.5402, 0.5, 1.0055], ["O", "1a", 0.5323, 0, 0.2704], ["O", "1b", 0.7017, 0.5, 0.8854], ["O", "1b", 0.7696, 0.5, 0.2683], ["O", "1b", 0.6092, 0.5, 0.3874], ["O", "1b", 0.774, 0.5, 0.5073], ["O", "1b", 0.8182, 0.5, 0.1158], ["O", "1b", 0.9563, 0.5, 0.8041], ["O", "1b", 0.9741, 0.5, 0.9768], ["O", "1b", 1.0226, 0.5, 0.3136], ["O", "1b", 1.0282, 0.5, 0.4635]], "relaxed_in": "r²SCAN", "starting_structure": "a calculated one from the Materials Project"}, "values": {"filled_shells": {"Ta 5d": {"electrons_per_atom": 2.3, "centre_eV": -5.12, "lower_mark_eV": -6.9, "upper_mark_eV": -2.9}, "O 2p": {"electrons_per_atom": 4.9, "centre_eV": -3.86, "lower_mark_eV": -6.4, "upper_mark_eV": -1.9}}, "states_at_the_fermi_level_per_eV_per_atom": 0.009, "mean_states_per_eV_per_atom_in_ranges_from_the_fermi_level": {"−1.5 to 0 eV": 0.076, "−0.3 to 0 eV": 0.01, "0 to 0.3 eV": 0.009, "0 to 1.5 eV": 0.008}, "shares_at_the_fermi_level_percent": {"Ta 5d": 62, "O 2p": 4, "the rest": 34}, "states_at_the_fermi_level_per_eV_per_atom_of_its_element": {"Ta 5d": 0.022, "O 2p": 0.001}}, "ground_state": {"method": "r²SCAN", "program": "our DFT code", "energy_above_hull_meV_per_atom": 60, "magnetic_order": "none"}, "notes_on_the_results": {"notes": ["Within 1.5 eV of the Fermi level the density of states, per eV and atom and averaged over about 0.1 eV, is highest (0.32) at the lower end of that range. Within 1.5 eV of the Fermi level it is lowest (0.007) at +1.40 eV."]}, "run_times": {"this_property": ["Our DFT code, r²SCAN single point with density of states (46 atoms, 108 k-points, 544-point k-mesh for the density of states): 9.2 min on 16 vCPUs (AMD EPYC)."]}}